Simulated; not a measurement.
{"formula": "Ca3Ru2O7", "space_group": "Cmc2_1", "property": "barrier to an atom's migration", "of": {"atom": "O", "mechanism": "vacancy", "path": "the easiest"}, "method": {"name": "r²SCAN in a supercell, on paths from nudged elastic bands in the learned potential PET-OMat", "program": "The DFT code, with UPET 0.3.1 and ASE 3.30 for the paths"}, "notes": ["The barrier is the least energy, above the lowest form of one isolated vacancy, at which the hops that were found join into an endless path. The energy to make the vacancy, its binding to other defects, and zero-point motion are left out.", "The supercell has 96 atoms and repeats every 7.7 Å, with the crystal's lattice held. The vacancy is neutral, since the crystal comes out as a metal. If the real one has a gap, its vacancy may be charged, and have another barrier.", "The potential's own figures and the size corrections come from structures that the learned potential PET-OMat relaxed and DFT didn't. The potential was trained on PBE.", "Each energy has its own size correction, for the strain between the defect and its periodic copies, which the potential finds in a cell of 288 atoms.", "An element's sites are numbered in the order in which the structure lists them.", "The search follows a limited number of forms and hops, and can miss a lower path.", "Fixed settings of the search for hops, unless a run says otherwise: BFGS relaxes the defect's forms to 0.015 eV/Å or for 150 steps, whichever comes first. Each hop is first relaxed halfway along, in up to 5 of the roomiest ways past the atoms in between. Only hops that may bear on a barrier, and a few more, get a band, by one of those ways. Another way gets one only if its middle lies below that band's top, so a lower way can be missed. A band starts with 5 to 9 images between its ends, and has springs of 1 eV/Å² and the improved tangent. FIRE moves it to 0.3 eV/Å or for 25 steps, and then, with its top image climbing and looser limits for the others, to 0.04 eV/Å or for 80 steps. A band that passes a resting place is split there. A top image that hasn't settled is then moved on its own, by BFGS. A hop is given up if its ends relax to other places, if over 0.12 eV/Å is left on its top image, or if an atom jumps over 2.2 Å between images. In a larger cell BFGS relaxes each form and saddle to 0.01 eV/Å or for 110 steps, with a saddle kept from moving along its band. Any band still running 120 minutes into the search is stopped, and so is any relaxation at 180 minutes.", "Fixed settings of DFT's correction of a hop: it takes up to 10 quasi-Newton steps, which start from the potential's force constants and move no atom over 0.2 Å. They end once the next is predicted to change the energy by under 0.02 eV, or 0.06 after the last that is allowed, and that change is added. A saddle whose first forces reach 0.15 eV/Å (rms) is also tested by a step off it, if any step is left.", "The remaining notes are on the crystal's structure and ground state.", "Without a U, r²SCAN can turn an insulating oxide or halide with moments into a metal.", "r²SCAN can give a metal moments that are too large, or that the real one lacks, and can choose the wrong order."], "caution": "Some of these results are doubtful; see the notes after them.", "structure": {"cell": {"a": 19.454, "b": 5.374, "c": 5.548}, "sites": [["Ca", "4a", 0, 0.2338, 0], ["Ca", "8b", 0.1884, 0.2431, 0.1151], ["Ru", "8b", 0.0988, 0.2526, 0.5595], ["O", "4a", 0, 0.338, 0.5803], ["O", "8b", 0.0806, 0.0519, 0.2602], ["O", "8b", 0.1169, 0.4504, 0.8542], ["O", "8b", 0.1987, 0.1794, 0.5382]], "relaxed_in": "r²SCAN", "starting_structure": "a calculated one from the Materials Project"}, "values": {"barrier_eV": 1.3, "path_crosses_the_crystal": "along c", "hops_calculated_in_DFT": [{"between": "O3 and O4", "length_Å": 2.74, "saddle_above_the_lowest_form_eV": 1.28}, {"between": "O3 and O4", "length_Å": 2.78, "saddle_above_the_lowest_form_eV": 1.3}], "neighbours_of_the_moving_atom": {"at_the_limiting_saddle": "1 Ru at 1.87 Å and 2 Ca at 2.24 to 2.34 Å", "nearest_other_atom_there": "O at 2.64 Å", "nearest_Ru_there_had_they_not_moved": "1.89 Å", "nearest_Ru_when_it_is_on_its_lattice_site": "1 at 1.99 Å"}, "size_correction_in_the_barrier_eV": -0.07, "by_the_learned_potential_alone": {"barrier_eV": 1.03, "energies_along_the_limiting_hop_without_size_correction_eV": [0.0, 0.14, 0.52, 0.94, 1.1, 0.7, 0.43], "limiting_hop_bows_by_Å": 0.4}}, "ground_state": {"method": "r²SCAN", "program": "dft", "energy_above_hull_meV_per_atom": 8, "magnetic_order": "ferromagnetic", "kind_of_order_is_decided_in_this_method": false}, "notes_on_the_results": {"notes": ["As the potential relaxes it, without DFT, the vacancy is lowest at O3. It is 0.26 eV higher at O1, 0.27 eV higher at O2 and 0.41 eV higher at O4.", "The supercell's net moment is 32.0 μB with the vacancy at rest, and 30.0 at the saddle. Each was started from one pattern of spins, and other states of the spins or orbitals, which weren't searched, could shift the barrier.", "On the potential's vacancy and saddle, r²SCAN found forces of 0.12 eV/Å (rms). Relaxing them in r²SCAN moved atoms by up to 0.10 Å. That took 3 steps for the vacancy and 1 step for the saddle.", "Of 39 candidate hops, the potential has a finished band for 14. With no correction for the cell's size, it has the limiting hop's top at 1.10 eV. The lowest hops that this calculation left to the potential are one from O2 to O4, of 2.85 Å, with its top at 1.26 eV; one from O3 to O1, of 2.80 Å, at 1.40 eV; one from O1 to O2, of 2.80 Å, at 1.59 eV. Those with no finished band include one from O2 to O2, of 3.14 Å along a, whose roughly relaxed middle lies at 2.45 eV.", "By the potential alone, on structures that it relaxed and with its size corrections, joining hops into one network in the bc plane takes 0.58 eV more than its own easiest path.", "Joining hops into one network in all three directions takes 2.14 eV, by a calculation that rests partly on structures which only the potential relaxed.", "To the potential this lattice is squeezed, with a mean pressure of 3.9 GPa, which can shift its own values. PET-OMat takes no spins as input, and learned mostly from parallel ones.", "In the supercell the potential has 1.10 eV for the saddle that limits its own easiest path, and on the same structures, with no atom moved, a second potential, MACE-MPA-0, has 0.71 eV.", "The remaining notes are on the crystal's structure and ground state.", "Learned potentials relaxed some other structures of this formula and put them higher, and DFT didn't calculate them, so one may still be lower.", "The magnetic order is undecided, since the lowest states are too close to rank with confidence.", "The ground state leaves out spin–orbit coupling, which is strong on Ru, and can change or remove the moments, and with them the order and any gap."]}, "run_times": {"this_property": ["The learned potential PET-OMat, relaxations and nudged elastic bands for a vacancy's hops, then single points of the smaller cell in MACE-MPA-0 (95 atoms, at least 14 paths, minima and saddles relaxed again with 287 atoms): 21 min on 16 vCPUs (AMD EPYC).", "The learned potential PET-OMat, finite-difference Hessian to precondition DFT's steps, 3 runs (95 atoms): 89 to 95 s each on 4 vCPUs (AMD EPYC), summing to 4.7 min.", "r²SCAN single point, 8 runs (95 atoms, 64 k-points, spin-polarised): 9.3 to 37 min each on 16 vCPUs, summing to 2.0 h.", "Together these used 38 vCPU-hours."]}}